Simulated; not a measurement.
{"formula": "C10H7F3O3", "space_group": "P-1", "property": "effective masses", "method": {"name": "r²SCAN+rVV10 without spin–orbit coupling or phonons, as the bare bands' conductivity masses, averaged over each edge's carriers at 300 K", "program": "The DFT code and BoltzTraP2 26.3.1"}, "notes": ["A carrier's mass is the harmonic mean over directions.", "The distance to the next band is the least at one k-point, among the states within 0.1 eV of the edge.", "A density-of-states mass gives the effective density of states at 300 K, and can lie under the conductivity mass where a band isn't parabolic.", "Values are capped at 50 mₑ. A heavier mass is only rough, and the interpolation's noise can make it far too light.", "Coordinates of k are in the reciprocal axes of the conventional cell.", "The remaining notes are on the crystal's structure and ground state.", "In a crystal of molecules, the gap in r²SCAN+rVV10 was typically 35 to 45% narrower than by G₀W₀ in our tests."], "values": {"electron_mass_mₑ": 6.9, "electron_masses_by_direction_mₑ": {"at 2° from [1−10]": 3.8, "at 19° from [110]": 6.2, "normal to the ab plane": "over 50"}, "electron_density_of_states_mass_mₑ": 5.9, "effective_density_of_conduction_states_at_300_K_per_cm3": 3.6e+20, "conduction_bottom_at": "zone-boundary point k = (0.5, 0.5, 0.5)", "distance_to_the_next_conduction_band_eV": 0.18, "hole_mass_mₑ": 9.2, "hole_masses_by_direction_mₑ": {"at 2° from b": 3.2, "at 8° from the normal to the bc plane": "over 50", "normal to the ab plane": "over 50"}, "hole_density_of_states_mass_mₑ": 12, "effective_density_of_valence_states_at_300_K_per_cm3": 1e+21, "valence_top_at": "zone-boundary point k = (0.5, 0.5, 0)", "distance_to_the_next_valence_band_eV": 0.05}, "structure": {"cell": {"a": 5.859, "b": 8.455, "c": 10.071, "alpha": 66.24, "beta": 78.2, "gamma": 78.21}, "sites": [["C", "2i", 0.0389, 0.2193, 0.3131], ["C", "2i", 0.0818, 0.2116, 0.8215], ["C", "2i", 0.0701, 0.2056, 0.0648], ["C", "2i", 0.1623, 0.7096, 0.9402], ["C", "2i", 0.1494, 0.7035, 0.1812], ["C", "2i", 0.1901, 0.1669, 0.9436], ["C", "2i", 0.1818, 0.1604, 0.1945], ["C", "2i", 0.2219, 0.773, 0.6859], ["C", "2i", 0.2721, 0.6638, 0.0628], ["C", "2i", 0.3695, 0.681, 0.5855], ["H", "2i", 0.0772, 0.3506, 0.2884], ["H", "2i", 0.0933, 0.1339, 0.4192], ["H", "2i", 0.1744, 0.1804, 0.7288], ["H", "2i", 0.2364, 0.6695, 0.276], ["H", "2i", 0.369, 0.1011, 0.9476], ["H", "2i", 0.4252, 0.9337, 0.675], ["H", "2i", 0.4526, 0.601, 0.0637], ["O", "2i", 0.2778, 0.9399, 0.6384], ["O", "2i", 0.2906, 0.6674, 0.8266], ["O", "2i", 0.3835, 0.0847, 0.2059], ["F", "2i", 0.3152, 0.7663, 0.449], ["F", "2i", 0.331, 0.5154, 0.6297], ["F", "2i", 0.3995, 0.3203, 0.4202]], "relaxed_in": "r²SCAN+rVV10", "starting_structure": "a measured one from the Crystallography Open Database"}, "ground_state": {"method": "r²SCAN+rVV10", "program": "dft", "energy_above_hull_meV_per_atom": 261, "magnetic_order": "none"}, "notes_on_the_results": {"notes": ["Electrons, whose edge lies at the zone-boundary point k = (0.5, 0.5, 0.5): 3.84 mₑ at 2° from [1−10], 6.16 at 19° from [110] and 70 normal to the ab plane, with a harmonic mean of 6.86. Their density-of-states mass, with all bands and valleys, is 5.88 mₑ. At the edge's own wavevector, the next band lies 0.39 eV higher. Among the states within 0.1 eV of the edge, that vertical distance falls to about 0.18 eV.", "The valence band comes within 0.02 eV of its top at the zone-boundary point k = (0.5, 0.5, 0.5) too.", "Holes, whose edge lies at the zone-boundary point k = (0.5, 0.5, 0): 3.24 mₑ at 2° from b, 61 at 8° from the normal to the bc plane and 1400 normal to the ab plane, with a harmonic mean of 9.20. Their band comes within 0.02 eV of that edge at the zone-boundary point k = (0.5, 0.5, 0.5), where the gap counts as direct. Their density-of-states mass, with all bands and valleys, is 12.0 mₑ. At the edge's own wavevector, the next band lies 0.20 eV lower. Among the states within 0.1 eV of the edge, that vertical distance falls to about 0.05 eV."], "on_the_method": {"known_error": "We have no test on crystals of molecules or on bands as narrow as its electrons' and holes', whose masses depend strongly on the functional, and whose real carriers often hop as small polarons."}}, "run_times": {"this_property": ["r²SCAN+rVV10 single point with band energies, 4 runs (46 atoms, 24 k-points): from 14 s (bands at 62 k-points) to 35 s (bands at 320 k-points) on 16 vCPUs (AMD EPYC), summing to 99 s.", "BoltzTraP2, band interpolation and Boltzmann transport (46 atoms, 4 bands, 327 irreducible k-points): 3 s on 4 vCPUs (AMD EPYC).", "Together these used 27 vCPU-minutes."]}}